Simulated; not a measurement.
{"formula": "K6HgSe4", "space_group": "P6_3mc", "property": "dielectric response", "method": {"name": "r²SCAN perturbation theory for the field, and r²SCAN+rVV10 finite displacements for the vibrations, at 0 K", "program": "dft", "known_error": "In our tests against measurements, in r²SCAN, electronic permittivities of main-group and closed-shell compounds were typically 4% too high (65 crystals), and static ones under 20 were 4% off (85, mostly measured at room temperature)."}, "notes": ["The indices and the reflectance, at normal incidence, hold well below the gap and above the vibrations, and the polarisability is by Clausius and Mossotti's relation. A single permittivity is a mean over directions, and the single index and the reflectance follow from the mean electronic permittivity. The principal indices are listed lowest first, and the birefringence is their spread.", "Tensors have x along a and y in the plane of a and b, and a Born tensor is that of the atom at its site's listed position, with a row for each direction of the field. An element's sites are numbered in the structure's order.", "The listed frequencies are harmonic, at Γ and transverse, with each degenerate set given once. Stability away from Γ wasn't calculated.", "The static permittivity is for a cell that keeps its shape, so it leaves out any part from a piezoelectric strain.", "The values leave out spin–orbit coupling.", "The remaining notes are on the crystal's structure and ground state.", "The gap in r²SCAN+rVV10 is typically 20 to 30% too narrow, by our tests."], "structure": {"cell": {"a": 10.352, "c": 7.795}, "sites": [["K", "6c", 0.1495, 0.8505, 0], ["K", "6c", 0.4754, 0.5246, 0.3227], ["Hg", "2b", "1/3", "2/3", 0.6974], ["Se", "2b", "1/3", "2/3", 0.0481], ["Se", "6c", 0.1893, 0.8107, 0.5937]], "relaxed_in": "r²SCAN+rVV10", "starting_structure": "a calculated one from the Materials Project"}, "values": {"static_permittivity": 7.49, "electronic_permittivity": 3.86, "ionic_permittivity": 3.63, "refractive_index": 1.96, "principal_refractive_indices": [1.954, 1.954, 1.986], "birefringence": 0.032, "reflectance_below_the_gap": 0.106, "electronic_polarisability_Å3_per_formula_unit": 42.1, "static_permittivity_tensor": [[7.29, 0, 0], [0, 7.29, 0], [0, 0, 7.9]], "electronic_permittivity_tensor": [[3.82, 0, 0], [0, 3.82, 0], [0, 0, 3.94]], "born_charges_e": [{"site": "K1", "mean": 1.04, "tensor": [[0.98, 0.17, -0.06], [0.17, 1.17, 0.03], [-0.18, 0.1, 0.98]]}, {"site": "K2", "mean": 1.03, "tensor": [[1.15, -0.29, -0.16], [-0.29, 0.81, 0.09], [-0.03, 0.01, 1.13]]}, {"site": "Hg", "mean": 1.94, "tensor": [[1.89, 0, 0], [0, 1.89, 0], [0, 0, 2.03]]}, {"site": "Se1", "mean": -1.98, "tensor": [[-1.64, 0, 0], [0, -1.64, 0], [0, 0, -2.68]]}, {"site": "Se2", "mean": -2.06, "tensor": [[-2.25, 0.2, -0.26], [0.2, -2.03, 0.15], [-0.23, 0.13, -1.89]]}], "infrared_active_frequencies_cm-1": [55, 58, 61, 89, 97, 99, 104, 105, 110, 111, 126, 128, 129, 147, 157, 161, 168], "permittivity_that_each_adds": [0.16, 0.01, 0.04, 0.0, 0.09, 0.05, 0.06, 0.18, 0.07, 0.71, 0.92, 0.4, 0.44, 0.04, 0.09, 0.01, 0.35], "other_optical_frequencies_cm-1": [41, 42, 48, 62, 69, 72, 81, 83, 89, 90, 96, 99, 102, 120, 122, 123, 131, 131, 139, 140, 146, 159, 166, 167, 169], "highest_polar_longitudinal_frequency_cm-1": 190}, "ground_state": {"method": "r²SCAN+rVV10", "program": "dft", "energy_above_hull_meV_per_atom": 0, "magnetic_order": "none"}, "notes_on_the_results": {"notes": ["Of the 3.63 that the ions add to the mean permittivity, 0.92 comes from the vibration at 126 cm⁻¹ (kinetic energy 59% K and 40% Se), 0.71 from that at 111 cm⁻¹ (64% K and 36% Se) and 0.44 from that at 129 cm⁻¹ (67% K and 33% Se). The lowest vibration that adds 0.1 or more is at 55 cm⁻¹ (42% Hg, 33% K and 25% Se), and adds 0.16. The polar vibrations' mean frequency, weighted by what each adds and taken over inverse squares, is 110 cm⁻¹.", "The lowest optical vibration's kinetic energy is 76% Hg and 18% Se, and the highest one's 70% Se and 30% K."]}, "run_times": {"this_property": ["r²SCAN+rVV10 finite-difference Γ-point phonons with their ground state (22 atoms, 36 k-points): 3.3 min on 16 vCPUs (AMD EPYC).", "r²SCAN DFPT permittivity and Born charges with their ground state (22 atoms, 36 k-points, further k-points of its own for the field's response): 56 s on 16 vCPUs (AMD EPYC).", "Together these used 68 vCPU-minutes."]}}